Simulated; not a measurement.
{"formula": "CsTlCdSe2", "space_group": "C2/m", "property": "electric field gradients and quadrupole couplings", "method": {"name": "r²SCAN+rVV10", "program": "dft", "known_error": "In our tests on 74 crystals, 83 quadrupole couplings of various elements lay typically 10% from the measured ones, and within 25% four times in five, though small ones can be far off."}, "notes": ["The gradients are for atoms at rest. Vzz is the tensor's principal value of largest size. A coupling is the size of eQVzz/h, for the isotope's tabulated quadrupole moment Q (Stone, IAEA, INDC(NDS)-0833, 2021). A site's number counts its element's sites in the structure's order.", "Spin–orbit coupling is left out, which can move the gradients at and beside Tl. In our tests it moved some heavy elements' by next to nothing, and Bi's in Bi₂Se₃ by over half.", "We haven't compared a gradient at Tl with measurement, so the known error doesn't cover it.", "The remaining notes are on the crystal's structure and ground state.", "The gap in r²SCAN+rVV10 is typically 20 to 30% too narrow, by our tests."], "caution": "Some of these results are doubtful; see the notes after them.", "structure": {"cell": {"a": 18.002, "b": 4.437, "c": 9.841, "beta": 119.33}, "sites": [["Cs", "4i", 0.2274, 0, 0.2209], ["Tl", "4i", 0.4466, 0, 0.1139], ["Cd", "4i", 0.0712, 0, 0.4428], ["Se", "4i", 0.1039, 0, 0.7401], ["Se", "4i", 0.3747, 0, 0.6311]], "relaxed_in": "r²SCAN+rVV10", "starting_structure": "a calculated one from the Alexandria database"}, "values": {"sites": {"Cs": {"Vzz_1e21_V_per_m2": -4.22, "asymmetry": 0.65, "Vzz_axis": "along a", "isotope": "133Cs", "quadrupole_coupling_size_MHz": 0.35, "highest_NQR_line_MHz": 0.072}, "Tl": {"Vzz_1e21_V_per_m2": -12.5, "asymmetry": 0.72}, "Cd": {"Vzz_1e21_V_per_m2": -3.81, "asymmetry": 0.97}, "Se1": {"Vzz_1e21_V_per_m2": -9.56, "asymmetry": 0.85}, "Se2": {"Vzz_1e21_V_per_m2": 12.0, "asymmetry": 0.65}}}, "ground_state": {"method": "r²SCAN+rVV10", "program": "dft", "energy_above_hull_meV_per_atom": 32, "magnetic_order": "none"}, "notes_on_the_results": {"notes": ["Where the asymmetry is near 1, Vzz's sign and axis say little.", "The remaining notes are on the crystal's structure and ground state.", "The crystal's strongest bonds, judged by their lengths, formed layers before its relaxation, and now form a three-dimensional network."]}, "run_times": {"this_property": ["r²SCAN+rVV10 single point with electric field gradients (10 atoms, 120 k-points): 14 s on 16 vCPUs (Intel Xeon)."]}}